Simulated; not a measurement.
{"formula": "InSbTe3", "space_group": "P2_1/m", "property": "Mössbauer parameters", "of": {"nucleus": "121Sb"}, "method": {"name": "r²SCAN+rVV10", "program": "dft", "known_error": "In our tests its isomer shifts missed 16 measured ones by 0.5 mm/s on average, and its quadrupole couplings missed 83 measured ones of various elements, three of them Sb's, by 10% in the median."}, "notes": ["The parameters are for atoms at rest. Velocities are for the γ ray of 37.13 keV. The coupling is eQVzz, for the ground level's tabulated quadrupole moment Q of −543 mb (Stone, IAEA, INDC(NDS)-0833, 2021).", "The isomer shift is against InSb, from the density at the nucleus by a straight line that is fitted to the measured shifts of 16 sites. In our tests that line put InSb itself at +0.47 mm/s, and not at zero. How well it ranks similar crystals hasn't been tested.", "Spin–orbit coupling is left out, which can move the gradients at and beside In, Sb and Te. In our tests it moved some heavy elements' by next to nothing, and Bi's in Bi₂Se₃ by over half."], "caution": "The crystal's structure or ground state is in some doubt; see the notes after the results.", "structure": {"cell": {"a": 7.307, "b": 4.265, "c": 10.374, "beta": 89.34}, "sites": [["In", "2e", 0.0833, 0.25, 0.1871], ["Sb", "2e", 0.4122, 0.25, 0.8083], ["Te", "2e", 0.0808, 0.25, 0.6554], ["Te", "2e", 0.4186, 0.25, 0.3479], ["Te", "2e", 0.7631, 0.25, -0.0044]], "relaxed_in": "r²SCAN+rVV10", "starting_structure": "a calculated one from the Alexandria database"}, "values": {"sites": {"Sb": {"isomer_shift_mm_per_s": -5.62, "quadrupole_coupling_mm_per_s": 1.16, "Vzz_1e21_V_per_m2": -2.65, "asymmetry": 0.59, "Vzz_axis": "at 28° to its shortest bond (to Te)"}}}, "ground_state": {"method": "r²SCAN+rVV10", "program": "dft", "energy_above_hull_meV_per_atom": 13, "magnetic_order": "none"}, "notes_on_the_results": {"notes": ["By Löwdin's projections, Sb's valence shell holds 1.90 s and 2.75 p electrons, of which the p orbital along the axis of Vzz holds 0.93 electrons, and the two across it 0.91 each on average. These counts move charge from anions to cations, so they compare only between sites with like neighbours, and to about 0.03 electron. In our tests an imbalance of under 0.2 electron followed the gradient poorly. In a few test crystals an s electron was worth about −19 mm/s of shift, and a p electron +1.", "The remaining notes are on the crystal's structure and ground state.", "The crystal's relaxation moved far from the starting structure.", "The ground state's bands, in r²SCAN+rVV10, touch or overlap only slightly, and that functional can close a real gap."]}, "run_times": {"this_property": ["r²SCAN+rVV10 single point with electric field gradients, 2 runs (10 atoms): 16 s (600 k-points) and 37 s (1,260 k-points) on 16 vCPUs (AMD EPYC).", "r²SCAN+rVV10 single point (10 atoms, 280 k-points): 16 s on 16 vCPUs (AMD EPYC).", "Together these used 18 vCPU-minutes."]}}